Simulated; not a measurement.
{"material": "amorphous SiO₂/largely crystalline HfO₂ with an oxide layer of 50% V and 50% Y", "family": "dipole layers between amorphous silica and largely crystalline hafnia", "design": {"dopant": "V", "codopant": "Y", "share": 50}, "added_cations_1e14_per_cm2": {"V": 3.63, "Y": 3.63}, "method": "Learned potentials made this structure. NEP89 quenched the two films, and PET-MAD relaxed them, and then, with every mass set to 25 u, melted the middle of the stack at 5000 K, held it at 3200 K for 4.5 ps, cooled it to 1400 K in 9 ps and then to 100 K, and relaxed it. r²SCAN at 500 eV (PAW, Γ point, dipole correction) then relaxed it for up to 12 steps, towards 0.12 eV/Å. Atoms tagged 0 stayed where the potentials put them, and those tagged 2 moved as one body. The undoped stacks' and crystalline oxides' values were calculated beforehand in the DFT code, with the same PAW files. A threshold shift is the vacuum step of a blank, which is the same stack with a layer of HfO₂, less this stack's.", "check_against_measurements": "This method missed its check: for six elements, differences between mean shifts were 0.32 V off, where 0.25 was allowed and predicting no change gives 0.44. That supports a large change's direction, and not its size. The other quantities are unchecked. No measured shift was compared for V. Measured with Y alone, in other stacks: −0.14 V for 0.1 nm of its oxide, and −0.22 V for 0.7 nm (Zheng et al., IEEE Transactions on Electron Devices, 2022).", "limits": "There is no silicon channel, gate metal or fixed charge, and the layer was put at the interface by hand. The potentials have no explicit long-range electrostatics. PET-MAD's energies favour large dipoles more than r²SCAN's do, so it probably exaggerates differences between layers. The slab's free faces can set its gap. The melt's height is fixed by an assumed volume for each oxide, which the added thickness mostly repeats.", "note": "This is one small glass. Its step scatters from glass to glass by 0.6 to 1.2 V, depending on the layer, so only the mean of many is a prediction. A state's shares are as the DFT code divides it among the atoms, and another division would give other shares.", "zero_of_the_shifts": "The blank only adds HfO₂ to HfO₂, which should shift nothing, yet its vacuum step lies 0.26 ± 0.05 V from that of the stack with no layer, for an unknown cause. So the zero of these shifts is unsure by about that much, and those from the blank were mostly more negative than the measured ones. This layer's mean shift is negative from the blank and positive from the stack with no layer, so the calculation doesn't show which way it moves a threshold.", "threshold_shift_of_all_cells_V": {"mean": -0.261, "standard_error": 0.068, "cells": 127, "mean_from_the_stack_with_no_layer": 0.007}, "r2SCAN": {"vacuum_step_hafnia_less_silica_eV": -0.53, "slab_gap_eV": 1.781, "highest_filled_state_shares": {"O": 0.95, "Si": 0.0, "Hf": 0.05, "V": 0.0, "Y": 0.0}, "lowest_empty_state_shares": {"O": 0.25, "Si": 0.01, "Hf": 0.01, "V": 0.72, "Y": 0.01}, "threshold_shift_V": -0.76, "largest_force_left_eV_per_angstrom": 0.097, "dopants": {"V": {"effective_coordination_number": 3.9, "oxygen_bond_angstrom": 1.743, "share_of_its_oxygens_on_Si": 0.22, "share_of_its_oxygens_on_Hf": 0.5}, "Y": {"effective_coordination_number": 5.18, "oxygen_bond_angstrom": 2.243, "share_of_its_oxygens_on_Si": 0.28, "share_of_its_oxygens_on_Hf": 0.5}}, "Si_O_Si_bridges": 43, "oxygens_on_one_Si": 10, "O_O_bonds": 0}, "structure_from_the_learned_potentials": {"cell_angstrom": [10.5, 10.5, 30.0], "elements": "O O O Si O Si Si Si Si O O O Si O O Si O O Si O Si O O Si O Si O Si O Si O O O O O Si O O Si O Si O O O O O O Si O O O O O O O Si O Si Si Si Si O Si O O O O O Si O O O O Hf O Hf Hf O O O O O O O O O Hf Hf O O O Hf O Hf O O O O Hf O Hf O O O Hf O Hf Hf O O O O Hf Hf Hf O Hf Hf O Hf O O O Hf Hf Hf O O O Hf O Hf O O O O O O O O Hf O O O O O V Y O O V O O V O O O V O Y O Y O O Y O O O", "tags": "101001111001011111000011000010001111110101010010000100011110101101010100221221221222211121211122222122112111212212211112111122121221112121111222111111111111111111111111", "positions_angstrom": [[3.068, 5.24, 10.236], [8.64, 5.703, 7.776], [1.905, 9.684, 9.316], [5.654, 4.928, 6.966], [6.681, 10.021, 9.075], [6.065, 1.01, 9.334], [0.619, 4.913, 12.36], [3.031, 6.259, 11.5], [1.654, 4.829, 9.52], [6.353, 4.644, 8.412], [8.553, 8.902, 7.657], [2.254, 1.924, 12.818], [1.719, 0.686, 8.757], [9.031, 1.846, 11.572], [8.394, 5.518, 14.661], [9.408, 0.258, 11.411], [4.754, 0.822, 10.25], [0.422, 0.098, 11.942], [2.967, 1.622, 6.188], [2.766, 3.223, 5.876], [8.082, 9.222, 9.155], [2.188, 3.916, 8.245], [7.692, 8.113, 10.315], [1.874, 0.861, 11.705], [8.873, 7.211, 5.628], [7.969, 4.474, 8.622], [9.904, 9.843, 5.616], [2.728, 4.519, 6.83], [0.231, 3.87, 13.492], [0.227, 0.651, 6.158], [0.451, 7.987, 6.998], [4.494, 1.259, 5.694], [7.15, 3.556, 12.439], [9.193, 10.199, 9.883], [8.319, 4.219, 10.19], [2.787, 8.38, 9.561], [1.698, 1.504, 10.171], [5.784, 9.488, 11.891], [8.563, 2.838, 6.235], [3.09, 10.212, 11.828], [8.208, 5.837, 6.205], [6.959, 2.031, 10.173], [2.876, 1.287, 7.782], [1.432, 0.348, 18.06], [8.455, 3.114, 7.848], [5.592, 3.574, 6.1], [2.075, 5.622, 12.651], [9.53, 8.482, 6.444], [0.432, 0.506, 7.773], [6.58, 5.996, 6.158], [1.726, 0.815, 5.495], [2.284, 7.571, 10.883], [4.114, 5.325, 7.092], [0.811, 6.047, 8.784], [7.326, 1.817, 5.819], [7.215, 8.742, 11.753], [4.829, 8.004, 14.2], [4.465, 9.942, 11.03], [5.432, 6.818, 13.355], [1.43, 6.865, 7.532], [0.348, 0.835, 16.912], [1.761, 5.754, 6.381], [7.885, 2.929, 11.132], [0.691, 4.395, 10.786], [8.563, 4.352, 5.549], [4.532, 6.529, 12.036], [5.712, 1.647, 7.933], [4.31, 8.772, 9.918], [5.797, 2.002, 6.362], [8.363, 9.777, 12.265], [2.737, 7.598, 8.162], [9.898, 2.016, 5.854], [8.236, 3.009, 22.691], [9.71, 10.008, 24.076], [10.047, 8.454, 20.185], [9.712, 3.008, 24.076], [1.873, 8.258, 22.973], [7.004, 8.446, 20.773], [0.506, 4.756, 24.443], [2.986, 6.508, 22.688], [1.012, 1.923, 15.863], [5.707, 6.51, 22.494], [8.565, 1.259, 24.504], [3.314, 4.758, 24.502], [8.234, 6.511, 22.692], [4.277, 4.348, 20.131], [3.12, 4.536, 17.875], [0.96, 9.988, 20.218], [0.505, 8.258, 24.446], [0.369, 5.571, 15.962], [5.706, 10.008, 22.495], [5.275, 10.032, 20.372], [7.183, 2.529, 18.449], [0.776, 6.589, 20.266], [0.459, 3.007, 22.488], [5.754, 1.258, 24.451], [2.988, 3.008, 22.688], [8.565, 8.26, 24.505], [4.46, 3.007, 24.078], [5.484, 0.207, 18.47], [7.123, 1.259, 22.98], [3.313, 1.259, 24.501], [1.738, 4.818, 20.885], [5.257, 2.585, 14.241], [7.125, 4.759, 22.978], [3.902, 6.352, 18.587], [5.385, 6.169, 20.262], [8.35, 0.911, 19.043], [0.457, 10.007, 22.489], [6.736, 4.666, 20.817], [0.457, 6.508, 22.489], [8.566, 4.761, 24.503], [8.349, 7.755, 19.42], [7.121, 8.259, 22.981], [1.875, 4.756, 22.973], [1.223, 5.371, 18.379], [6.124, 2.117, 16.724], [5.902, 2.94, 20.06], [1.884, 8.21, 20.959], [4.457, 10.008, 24.079], [4.743, 2.892, 18.061], [7.066, 7.388, 12.763], [7.019, 0.235, 16.067], [2.621, 3.028, 20.558], [1.874, 1.258, 22.972], [9.71, 6.508, 24.076], [9.508, 6.078, 19.561], [5.754, 4.757, 24.448], [4.603, 8.093, 20.161], [4.458, 6.507, 24.078], [5.709, 3.007, 22.494], [3.503, 1.05, 18.259], [9.004, 4.588, 17.278], [4.28, 1.643, 20.334], [3.312, 8.258, 24.5], [1.625, 7.832, 18.587], [0.505, 1.259, 24.444], [6.906, 1.15, 20.696], [4.156, 1.076, 16.257], [6.712, 6.473, 18.808], [8.439, 9.203, 16.295], [2.985, 10.008, 22.689], [8.234, 10.009, 22.692], [5.753, 8.258, 24.453], [9.845, 0.669, 20.148], [3.738, 8.734, 17.264], [10.197, 5.799, 17.439], [5.19, 9.4, 15.798], [5.854, 5.433, 14.046], [3.229, 9.933, 19.563], [6.527, 3.654, 14.16], [6.792, 7.993, 16.127], [6.209, 4.038, 16.132], [3.275, 8.116, 18.74], [9.965, 6.161, 12.505], [1.783, 1.263, 20.913], [7.817, 2.74, 14.87], [8.747, 6.744, 13.603], [8.212, 9.533, 18.312], [7.121, 5.92, 16.724], [9.144, 8.066, 14.49], [9.868, 3.486, 15.423], [9.542, 1.627, 17.508], [10.236, 10.057, 16.133], [2.905, 2.472, 14.765], [2.311, 2.801, 18.616], [3.01, 4.225, 16.025], [9.092, 7.288, 17.299]]}, "structure_after_r2SCAN": {"cell_angstrom": [10.5, 10.5, 30.0], "elements": "O O O Si O Si Si Si Si O O O Si O O Si O O Si O Si O O Si O Si O Si O Si O O O O O Si O O Si O Si O O O O O O Si O O O O O O O Si O Si Si Si Si O Si O O O O O Si O O O O Hf O Hf Hf O O O O O O O O O Hf Hf O O O Hf O Hf O O O O Hf O Hf O O O Hf O Hf Hf O O O O Hf Hf Hf O Hf Hf O Hf O O O Hf Hf Hf O O O Hf O Hf O O O O O O O O Hf O O O O O V Y O O V O O V O O O V O Y O Y O O Y O O O", "tags": "101001111001011111000011000010001111110101010010000100011110101101010100221221221222211121211122222122112111212212211112111122121221112121111222111111111111111111111111", "positions_angstrom": [[3.061, 5.249, 10.2], [8.64, 5.703, 7.776], [1.918, 9.683, 9.309], [5.654, 4.928, 6.966], [6.681, 10.021, 9.075], [6.064, 1.013, 9.335], [0.607, 4.796, 12.264], [3.005, 6.231, 11.489], [1.656, 4.819, 9.496], [6.353, 4.644, 8.412], [8.553, 8.902, 7.657], [2.253, 1.967, 12.711], [1.719, 0.686, 8.757], [9.073, 1.808, 11.516], [8.493, 5.356, 14.49], [9.427, 0.219, 11.396], [4.74, 0.814, 10.226], [0.437, 0.057, 11.934], [2.967, 1.622, 6.188], [2.766, 3.223, 5.876], [8.082, 9.222, 9.155], [2.188, 3.916, 8.245], [7.689, 8.103, 10.291], [1.866, 0.849, 11.67], [8.873, 7.211, 5.628], [7.969, 4.474, 8.622], [9.904, 9.843, 5.616], [2.728, 4.519, 6.83], [0.15, 3.728, 13.329], [0.227, 0.651, 6.158], [0.451, 7.987, 6.998], [4.494, 1.259, 5.694], [7.31, 3.579, 12.426], [9.214, 10.171, 9.869], [8.353, 4.206, 10.168], [2.785, 8.37, 9.566], [1.671, 1.5, 10.151], [5.791, 9.494, 11.869], [8.563, 2.838, 6.235], [3.088, 10.211, 11.811], [8.208, 5.837, 6.205], [6.949, 2.027, 10.194], [2.876, 1.287, 7.782], [1.632, 0.142, 17.806], [8.455, 3.114, 7.848], [5.592, 3.574, 6.1], [2.028, 5.553, 12.596], [9.53, 8.482, 6.444], [0.432, 0.506, 7.773], [6.58, 5.996, 6.158], [1.726, 0.815, 5.495], [2.278, 7.562, 10.886], [4.114, 5.325, 7.092], [0.811, 6.047, 8.784], [7.326, 1.817, 5.819], [7.209, 8.731, 11.728], [4.845, 7.961, 14.122], [4.464, 9.94, 11.017], [5.448, 6.775, 13.291], [1.43, 6.865, 7.532], [0.539, 0.605, 16.667], [1.761, 5.754, 6.381], [7.945, 2.907, 11.099], [0.707, 4.285, 10.702], [8.563, 4.352, 5.549], [4.518, 6.457, 12.004], [5.712, 1.647, 7.933], [4.309, 8.759, 9.917], [5.797, 2.002, 6.362], [8.364, 9.757, 12.249], [2.737, 7.598, 8.162], [9.898, 2.016, 5.854], [8.468, 2.763, 22.402], [9.942, 9.762, 23.786], [10.257, 8.19, 19.98], [9.944, 2.762, 23.786], [2.105, 8.012, 22.683], [7.222, 8.209, 20.511], [0.738, 4.51, 24.154], [3.218, 6.262, 22.398], [1.151, 1.725, 15.632], [5.939, 6.264, 22.204], [8.797, 1.013, 24.215], [3.546, 4.512, 24.212], [8.466, 6.265, 22.402], [4.475, 4.114, 19.898], [3.302, 4.35, 17.655], [1.159, 9.748, 19.96], [0.737, 8.012, 24.157], [0.483, 5.274, 15.728], [5.938, 9.762, 22.205], [5.452, 9.808, 20.123], [7.409, 2.309, 18.216], [0.977, 6.334, 19.987], [0.691, 2.761, 22.198], [5.986, 1.011, 24.161], [3.22, 2.762, 22.398], [8.797, 8.014, 24.215], [4.692, 2.761, 23.788], [5.683, -0.06, 18.184], [7.355, 1.013, 22.69], [3.544, 1.013, 24.212], [1.954, 4.577, 20.59], [5.24, 2.612, 13.855], [7.357, 4.513, 22.688], [4.051, 6.144, 18.407], [5.568, 5.953, 20.024], [8.542, 0.664, 18.811], [0.689, 9.761, 22.199], [6.948, 4.445, 20.526], [0.689, 6.262, 22.2], [8.798, 4.514, 24.214], [8.564, 7.523, 19.179], [7.353, 8.013, 22.692], [2.107, 4.51, 22.683], [1.394, 5.133, 18.106], [6.391, 1.926, 16.52], [6.099, 2.724, 19.811], [2.15, 7.944, 20.644], [4.689, 9.761, 23.789], [4.968, 2.669, 17.856], [7.058, 7.346, 12.681], [7.27, 0.043, 15.876], [2.807, 2.782, 20.284], [2.106, 1.012, 22.682], [9.942, 6.262, 23.786], [9.708, 5.828, 19.269], [5.986, 4.511, 24.159], [4.794, 7.877, 19.949], [4.69, 6.26, 23.789], [5.941, 2.761, 22.204], [3.716, 0.831, 18.007], [9.098, 4.351, 17.061], [4.484, 1.39, 20.066], [3.544, 8.012, 24.21], [1.765, 7.599, 18.315], [0.737, 1.013, 24.154], [7.107, 0.903, 20.423], [4.391, 0.916, 16.007], [6.877, 6.3, 18.56], [8.646, 9.003, 16.065], [3.217, 9.762, 22.399], [8.466, 9.763, 22.402], [5.985, 8.012, 24.164], [10.046, 0.412, 19.882], [3.892, 8.534, 17.108], [10.327, 5.54, 17.207], [5.387, 9.267, 15.73], [5.921, 5.417, 14.002], [3.414, 9.717, 19.325], [6.52, 3.609, 14.061], [6.995, 7.815, 15.852], [6.22, 3.91, 15.951], [3.408, 7.909, 18.574], [9.94, 6.032, 12.295], [1.987, 1.016, 20.627], [7.757, 2.533, 14.817], [8.757, 6.586, 13.415], [8.43, 9.288, 18.079], [7.26, 5.762, 16.497], [9.298, 7.88, 14.254], [9.906, 3.206, 15.257], [9.708, 1.374, 17.249], [10.464, 9.809, 15.889], [3.054, 2.319, 14.63], [2.526, 2.575, 18.34], [3.202, 4.093, 15.808], [9.266, 7.047, 17.044]]}, "run_times": ["melt and quench of 2 cells with the learned potential PET-MAD, 64 runs (168 atoms): 2,280 to 5,525 s each on 4 vCPUs (AMD EPYC, Intel Xeon).", "r²SCAN relaxation, 128 runs (168 atoms): 89 to 735 s each on 16 vCPUs (AMD EPYC, Intel Xeon).", "HSE06 single point, 4 runs (168 atoms): 454 to 712 s each on 16 vCPUs (AMD EPYC)."]}